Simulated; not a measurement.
{"material": "amorphous SiO₂/largely crystalline HfO₂ with an oxide layer of Na", "family": "dipole layers between amorphous silica and largely crystalline hafnia", "design": {"dopant": "Na", "codopant": null, "share": 50}, "added_cations_1e14_per_cm2": {"Na": 7.26}, "method": "Learned potentials made this structure. NEP89 quenched the two films, and PET-MAD relaxed them, and then, with every mass set to 25 u, melted the middle of the stack at 5000 K, held it at 3200 K for 4.5 ps, cooled it to 1400 K in 9 ps and then to 100 K, and relaxed it. r²SCAN at 500 eV (PAW, Γ point, dipole correction) then relaxed it for up to 12 steps, towards 0.12 eV/Å. Atoms tagged 0 stayed where the potentials put them, and those tagged 2 moved as one body. The undoped stacks' and crystalline oxides' values were calculated beforehand in the DFT code, with the same PAW files. A threshold shift is the vacuum step of a blank, which is the same stack with a layer of HfO₂, less this stack's.", "check_against_measurements": "This method missed its check: for six elements, differences between mean shifts were 0.32 V off, where 0.25 was allowed and predicting no change gives 0.44. That supports a large change's direction, and not its size. The other quantities are unchecked. No measured shift was compared for Na.", "limits": "There is no silicon channel, gate metal or fixed charge, and the layer was put at the interface by hand. The potentials have no explicit long-range electrostatics. PET-MAD's energies favour large dipoles more than r²SCAN's do, so it probably exaggerates differences between layers. The slab's free faces can set its gap. The melt's height is fixed by an assumed volume for each oxide, which the added thickness mostly repeats.", "note": "This is one small glass. Its step scatters from glass to glass by 0.6 to 1.2 V, depending on the layer, so only the mean of many is a prediction. A state's shares are as the DFT code divides it among the atoms, and another division would give other shares.", "zero_of_the_shifts": "The blank only adds HfO₂ to HfO₂, which should shift nothing, yet its vacuum step lies 0.26 ± 0.05 V from that of the stack with no layer, for an unknown cause. So the zero of these shifts is unsure by about that much, and those from the blank were mostly more negative than the measured ones.", "threshold_shift_of_all_cells_V": {"mean": -1.595, "standard_error": 0.097, "cells": 127, "mean_from_the_stack_with_no_layer": -1.33}, "r2SCAN": {"vacuum_step_hafnia_less_silica_eV": 0.527, "slab_gap_eV": 3.412, "highest_filled_state_shares": {"Si": 0.0, "O": 0.92, "Hf": 0.06, "Na": 0.01}, "lowest_empty_state_shares": {"Si": 0.26, "O": 0.67, "Hf": 0.0, "Na": 0.06}, "threshold_shift_V": -2.053, "largest_force_left_eV_per_angstrom": 0.116, "dopants": {"Na": {"effective_coordination_number": 4.04, "oxygen_bond_angstrom": 2.356, "share_of_its_oxygens_on_Si": 0.56, "share_of_its_oxygens_on_Hf": 0.59}}, "Si_O_Si_bridges": 44, "oxygens_on_one_Si": 8, "O_O_bonds": 0}, "structure_from_the_learned_potentials": {"cell_angstrom": [10.5, 10.5, 28.0], "elements": "Si Si O O Si O Si O Si Si O O O O O O Si O O Si O O Si O O O O O Si O O O O Si O O Si Si O O Si O Si Si O O Si Si O O O O O O Si O O O O O O O Si O O Si O Si Si O O Si O O O Hf Hf O Hf Hf O Hf Hf O O O O O O Hf O O O O O O O O O Hf Hf O O O Hf Hf O O O Hf O O O O Hf O Hf O O Hf Hf O Hf Hf Hf Hf O O O O O Hf O Hf O O O O O Hf O O O Hf Na Na O O O Na Na Na Na Na O Na", "tags": "101011110001111000100001101100000001100111100011101010011100011000010001112212221112122122111221222121121112122221211122121121211122221121211122111111111111", "positions_angstrom": [[0.792, 2.934, 12.203], [3.743, 7.962, 6.164], [9.718, 8.12, 14.063], [6.683, 7.696, 8.059], [6.003, 2.466, 13.16], [0.536, 10.268, 9.506], [8.379, 9.058, 13.667], [2.734, 5.664, 9.244], [7.82, 4.75, 7.217], [2.595, 2.684, 7.493], [5.491, 1.182, 6.33], [3.297, 0.638, 13.167], [4.639, 8.974, 12.339], [5.843, 0.883, 12.904], [6.636, 9.715, 10.017], [7.615, 5.301, 8.735], [2.109, 6.927, 8.473], [10.08, 1.79, 8.329], [6.646, 7.061, 10.426], [6.416, 6.373, 8.943], [4.412, 10.348, 8.292], [3.906, 3.559, 7.812], [4.159, 0.345, 6.756], [9.459, 10.234, 13.127], [7.474, 8.527, 12.398], [9.396, 4.462, 7.053], [4.607, 3.308, 12.914], [4.511, 0.618, 10.751], [6.806, 7.455, 6.447], [1.114, 6.364, 7.341], [6.284, 1.548, 8.826], [2.072, 2.208, 8.929], [2.573, 7.153, 5.312], [4.028, 4.717, 8.933], [5.128, 5.672, 8.28], [0.293, 2.104, 10.834], [10.348, 8.759, 9.434], [6.64, 1.864, 7.261], [7.368, 5.939, 6.191], [2.189, 3.699, 11.891], [2.096, 0.943, 14.175], [10.077, 3.877, 12.661], [0.306, 9.213, 13.399], [9.496, 8.738, 6.519], [3.752, 9.564, 5.864], [1.523, 3.654, 6.82], [4.567, 0.03, 12.327], [0.716, 1.405, 9.438], [4.398, 4.102, 10.38], [0.493, 5.216, 5.124], [3.749, 5.802, 12.36], [6.892, 3.44, 6.984], [0.991, 1.834, 13.373], [9.544, 8.254, 8.08], [1.056, 6.641, 5.749], [1.205, 7.8, 9.52], [9.074, 8.585, 10.442], [1.202, 8.529, 12.33], [3.296, 7.754, 7.728], [2.926, 1.389, 6.602], [8.011, 1.134, 6.864], [1.229, 10.056, 14.536], [3.739, 4.291, 11.904], [10.473, 7.84, 5.566], [5.292, 7.533, 5.831], [9.605, 1.288, 6.835], [10.063, 10.273, 6.454], [5.46, 0.26, 9.506], [0.107, 3.94, 6.116], [7.954, 8.522, 5.977], [10.096, 2.412, 5.727], [7.45, 8.498, 10.771], [3.784, 5.448, 17.905], [8.447, 7.687, 16.917], [1.927, 4.031, 21.059], [8.646, 0.53, 22.441], [7.349, 2.231, 16.705], [4.645, 7.536, 20.866], [3.4, 0.532, 22.451], [6.06, 2.282, 21.34], [7.958, 5.534, 14.438], [1.572, 9.26, 17.584], [1.868, 2.062, 17.504], [9.897, 4.035, 20.855], [0.627, 2.143, 19.216], [9.896, 0.533, 20.859], [4.696, 2.286, 22.817], [8.46, 9.306, 18.831], [4.645, 0.536, 20.863], [0.813, 5.782, 21.341], [1.818, 5.867, 15.496], [0.484, 7.564, 17.199], [8.912, 2.91, 15.594], [9.894, 7.534, 20.856], [1.926, 7.534, 21.061], [6.497, 2.722, 14.69], [9.944, 2.285, 22.815], [7.504, 9.283, 22.865], [7.503, 5.778, 22.87], [7.241, 9.225, 16.968], [6.06, 9.282, 21.343], [6.176, 3.837, 17.104], [7.232, 3.107, 12.317], [2.253, 2.283, 22.876], [9.501, 7.435, 18.616], [9.538, 0.564, 18.658], [0.655, 5.821, 19.213], [2.254, 9.283, 22.875], [2.926, 7.838, 17.976], [3.398, 7.533, 22.453], [7.175, 0.532, 21.049], [4.646, 4.04, 20.865], [1.925, 0.533, 21.063], [5.573, 9.312, 19.146], [0.813, 2.282, 21.344], [5.935, 2.247, 19.288], [8.406, 3.818, 13.909], [5.741, 7.82, 16.965], [9.945, 9.279, 22.815], [8.649, 7.529, 22.442], [9.951, 4.056, 18.754], [7.502, 2.28, 22.864], [4.797, 0.674, 18.656], [4.79, 7.411, 18.594], [0.812, 9.282, 21.344], [1.898, 5.938, 17.362], [7.176, 4.032, 21.05], [2.955, 0.177, 18.005], [8.642, 2.484, 18.401], [8.434, 0.457, 16.905], [7.172, 7.53, 21.057], [3.398, 4.032, 22.452], [9.944, 5.78, 22.812], [8.648, 4.03, 22.44], [1.009, 3.944, 17.38], [2.46, 1.747, 15.526], [4.695, 5.783, 22.827], [3.647, 2.611, 18.177], [2.252, 5.783, 22.872], [5.044, 4.057, 18.694], [0.54, 9.322, 19.214], [8.749, 5.55, 18.367], [4.697, 9.285, 22.821], [6.058, 5.78, 21.348], [7.131, 5.874, 16.623], [8.324, 2.658, 10.468], [7.444, 9.361, 14.904], [5.918, 0.662, 17.02], [5.929, 5.836, 19.262], [3.029, 7.88, 11.357], [1.747, 6.321, 13.374], [9.808, 6.479, 15.48], [4.263, 3.551, 15.445], [5.604, 7.102, 13.09], [0.492, 0.501, 17.171], [9.844, 0.909, 15.192]]}, "structure_after_r2SCAN": {"cell_angstrom": [10.5, 10.5, 28.0], "elements": "Si Si O O Si O Si O Si Si O O O O O O Si O O Si O O Si O O O O O Si O O O O Si O O Si Si O O Si O Si Si O O Si Si O O O O O O Si O O O O O O O Si O O Si O Si Si O O Si O O O Hf Hf O Hf Hf O Hf Hf O O O O O O Hf O O O O O O O O O Hf Hf O O O Hf Hf O O O Hf O O O O Hf O Hf O O Hf Hf O Hf Hf Hf Hf O O O O O Hf O Hf O O O O O Hf O O O Hf Na Na O O O Na Na Na Na Na O Na", "tags": "101011110001111000100001101100000001100111100011101010011100011000010001112212221112122122111221222121121112122221211122121121211122221121211122111111111111", "positions_angstrom": [[0.696, 3.025, 12.136], [3.743, 7.962, 6.164], [9.657, 8.244, 13.98], [6.683, 7.696, 8.059], [5.923, 2.569, 13.037], [0.528, 10.272, 9.498], [8.322, 9.192, 13.595], [2.722, 5.648, 9.216], [7.82, 4.75, 7.217], [2.595, 2.684, 7.493], [5.491, 1.182, 6.33], [3.154, 0.698, 12.944], [4.641, 9.043, 12.338], [5.748, 0.982, 12.871], [6.614, 9.698, 9.972], [7.615, 5.301, 8.735], [2.109, 6.927, 8.473], [10.08, 1.79, 8.329], [6.644, 7.052, 10.417], [6.416, 6.373, 8.943], [4.412, 10.348, 8.292], [3.906, 3.559, 7.812], [4.159, 0.345, 6.756], [9.414, 10.345, 13.017], [7.434, 8.586, 12.357], [9.396, 4.462, 7.053], [4.489, 3.371, 12.878], [4.498, 0.652, 10.697], [6.806, 7.455, 6.447], [1.114, 6.364, 7.341], [6.284, 1.548, 8.826], [2.072, 2.208, 8.929], [2.573, 7.153, 5.312], [4.028, 4.717, 8.933], [5.128, 5.672, 8.28], [0.257, 2.154, 10.787], [10.346, 8.758, 9.457], [6.64, 1.864, 7.261], [7.368, 5.939, 6.191], [2.083, 3.812, 11.837], [2.04, 1.039, 14.03], [9.946, 3.967, 12.503], [0.243, 9.314, 13.298], [9.496, 8.738, 6.519], [3.752, 9.564, 5.864], [1.523, 3.654, 6.82], [4.518, 0.092, 12.271], [0.711, 1.404, 9.435], [4.363, 4.102, 10.376], [0.493, 5.216, 5.124], [3.668, 5.886, 12.276], [6.892, 3.44, 6.984], [0.874, 1.932, 13.312], [9.544, 8.254, 8.08], [1.056, 6.641, 5.749], [1.2, 7.794, 9.507], [9.049, 8.57, 10.423], [1.079, 8.65, 12.166], [3.296, 7.754, 7.728], [2.926, 1.389, 6.602], [8.011, 1.134, 6.864], [1.203, 10.135, 14.438], [3.654, 4.368, 11.867], [10.473, 7.84, 5.566], [5.292, 7.533, 5.831], [9.605, 1.288, 6.835], [10.063, 10.273, 6.454], [5.465, 0.266, 9.491], [0.107, 3.94, 6.116], [7.954, 8.522, 5.977], [10.096, 2.412, 5.727], [7.426, 8.5, 10.75], [3.718, 5.696, 17.622], [8.332, 7.933, 16.721], [1.933, 4.276, 20.732], [8.653, 0.775, 22.114], [7.264, 2.477, 16.62], [4.651, 7.781, 20.538], [3.406, 0.777, 22.123], [6.067, 2.527, 21.013], [7.744, 5.757, 14.171], [1.508, 9.506, 17.192], [1.833, 2.286, 17.242], [9.904, 4.28, 20.528], [0.628, 2.378, 18.919], [9.903, 0.778, 20.531], [4.702, 2.531, 22.49], [8.431, 9.545, 18.621], [4.652, 0.781, 20.536], [0.82, 6.027, 21.013], [1.708, 6.068, 15.191], [0.406, 7.809, 16.875], [8.82, 3.229, 15.473], [9.901, 7.779, 20.528], [1.932, 7.779, 20.733], [6.48, 2.871, 14.526], [9.95, 2.53, 22.488], [7.51, 9.528, 22.537], [7.51, 6.023, 22.542], [7.124, 9.471, 16.856], [6.067, 9.527, 21.015], [6.077, 4.12, 16.796], [7.095, 3.232, 12.14], [2.26, 2.528, 22.549], [9.483, 7.688, 18.333], [9.523, 0.786, 18.396], [0.65, 6.062, 18.892], [2.261, 9.528, 22.548], [2.865, 8.088, 17.581], [3.405, 7.778, 22.125], [7.182, 0.777, 20.722], [4.652, 4.285, 20.538], [1.932, 0.778, 20.735], [5.596, 9.551, 18.764], [0.819, 2.527, 21.017], [5.951, 2.492, 18.921], [8.228, 4.017, 13.764], [5.649, 8.014, 16.642], [9.951, 9.524, 22.488], [8.656, 7.774, 22.114], [9.95, 4.288, 18.436], [7.509, 2.525, 22.536], [4.718, 0.928, 18.355], [4.708, 7.637, 18.264], [0.818, 9.527, 21.016], [1.841, 6.197, 17.047], [7.182, 4.278, 20.723], [2.879, 0.399, 17.736], [8.632, 2.713, 18.216], [8.336, 0.695, 16.711], [7.179, 7.775, 20.73], [3.405, 4.277, 22.124], [9.951, 6.025, 22.485], [8.655, 4.275, 22.112], [1.009, 4.164, 17.075], [2.518, 1.878, 15.304], [4.702, 6.028, 22.5], [3.613, 2.834, 17.915], [2.259, 6.028, 22.544], [4.983, 4.319, 18.4], [0.526, 9.559, 18.866], [8.769, 5.77, 18.013], [4.704, 9.53, 22.494], [6.065, 6.025, 21.021], [7.032, 6.13, 16.435], [8.471, 3.105, 10.44], [7.368, 9.587, 14.773], [5.815, 0.918, 16.726], [5.9, 6.088, 18.93], [3.025, 7.943, 11.446], [1.46, 6.275, 13.069], [9.648, 6.573, 15.343], [4.239, 3.693, 15.273], [5.597, 7.214, 13.277], [0.422, 0.772, 16.856], [9.692, 1.17, 14.96]]}, "run_times": ["melt and quench of 2 cells with the learned potential PET-MAD, 64 runs (156 atoms): 2,113 to 5,849 s each on 4 vCPUs (AMD EPYC, Intel Xeon).", "r²SCAN relaxation, 127 runs (156 atoms): 108 to 734 s each on 16 vCPUs (AMD EPYC, Intel Xeon).", "HSE06 single point, 4 runs (156 atoms): 373 to 751 s each on 16 vCPUs (AMD EPYC, Intel Xeon)."]}